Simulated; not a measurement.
{"formula": "Cs2LaBiS4", "space_group": "P2/m", "property": "band gap", "method": {"name": "HSE06, without phonons or spin–orbit coupling, but for the values that name the coupling", "program": "dft", "known_error": "In our tests on 56 compounds of Tl, Pb or Bi, HSE06 without spin–orbit coupling missed the measured gap by 0.5 eV on average, and was usually too wide."}, "notes": ["The change that spin–orbit coupling makes to the gap is from HSE06 made self-consistent with it.", "In our tests on 16 gaps under 4 eV, HSE06 with the coupling was 0.2 eV narrower than measured on average, and it can be 1 eV narrower in an ionic crystal.", "Coordinates of k are in the reciprocal axes of the conventional cell."], "values": {"band_gap_eV": 2.57, "gap_type": "indirect", "valence_top_at": "zone-boundary point k = (0, 0.5, 0.5)", "conduction_bottom_at": "zone-boundary point k = (0, 0, 0.5)", "least_direct_gap_eV": 2.93, "least_direct_gap_at": "zone-boundary point k = (0.5, 0, 0)", "band_gap_with_spin_orbit_eV": 2.09, "least_direct_gap_with_spin_orbit_eV": 2.38}, "structure": {"cell": {"a": 7.328, "b": 4.237, "c": 8.399, "beta": 106.92}, "sites": [["Cs", "1a", 0, 0, 0], ["Cs", "1e", 0.5, 0.5, 0], ["La", "1f", 0, 0.5, 0.5], ["Bi", "1g", 0.5, 0, 0.5], ["S", "2m", 0.2342, 0, 0.6907], ["S", "2n", 0.2734, 0.5, 0.3093]], "relaxed_in": "r²SCAN+rVV10", "starting_structure": "a calculated one from the Alexandria database"}, "ground_state": {"method": "r²SCAN+rVV10", "program": "dft", "energy_above_hull_meV_per_atom": 0, "band_gap_eV": 2.21, "band_gap_with_spin_orbit_eV": 1.76, "magnetic_order": "none"}, "run_times": {"this_property": ["HSE06 single point with band energies, 2 runs (8 atoms): 10 s (18 k-points, bands at 2 k-points) and 21 s (48 k-points, bands at 5 k-points) on 16 vCPUs (Intel Xeon).", "HSE06+SOC single point with band energies (8 atoms, 18 k-points, bands at 2 k-points): 27 s on 16 vCPUs (AMD EPYC).", "Together these used 15 vCPU-minutes."]}}